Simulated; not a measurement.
{"step": "Hf(NH3)CpCl* → Hf(NH2)CpCl* + H*", "abbreviations": {"Cp": "cyclopentadienyl, C5H5"}, "face": "HfN(100)", "about": "Part of a network of reactions for the thermal atomic layer deposition of HfN on itself. The slab was cut from the crystal at rev-vdW-DF2's lattice (a = 4.529 Å), and is 6.9 Å thick, with its lowest 50% of atoms held and Hf and N outermost. In rev-vdW-DF2 it had the lowest surface energy of 6 endings with the film's own formula, of 6 low-index faces that aren't polar, each in its smallest cell. In rev-vdW-DF2's tests of this slab with Cl, CO and an adatom, a finer k-mesh than the energies' moved an energy of adsorption by up to 0.02 eV (1.1%), a wider cell (where the site was the same) by 0.01 eV (0.6%), and more held layers by 0.07 eV (3.0%), where the percentages are of those energies' mean size. Its low work function can bring the program's warning of density in the vacuum, but 7.5 Å more vacuum moved the energies of NH₃, NH₂ and Br by at most 0.001 eV (0.1% of their binding). Vibrations are taken on a rigid slab, so by the reduced mass the stretch of a bond to one of its N, other than H's, can be a quarter or more too low.", "method": "Plane-wave PAW DFT in our DFT code. rev-vdW-DF2 made the structures and vibrations, from starts that learned potentials proposed, and r²SCAN+rVV10, optB88-vdW and RPBE are single points on those structures. optB88-vdW is close kin to rev-vdW-DF2, so their agreement shows little, and RPBE has no dispersion, so it binds large fragments too weakly. A star marks what is adsorbed. Each fragment is alone in its cell on a clean face, where a film that grows is crowded and rough. Energies are electronic, with no zero-point energy unless they say so. The slab is Hf40N40, with its lowest 40 atoms held, in a cell of 1.03 nm² by 25 Å, with a dipole correction. Its k-mesh is 2×2 shifted for structures and 3×3 for energies, which are extrapolated from a Gaussian smearing of 0.2 eV. Each energy had a search for lower electronic states. rev-vdW-DF2's also tested for a magnet, and the other methods have spin only where it found one. Wavenumbers are with the slab held still, so by the reduced mass the stretch of a bond to one of its atoms is too low, by up to about half where that atom is much the lighter. Reactants and products are each at their lowest found, and apart, from runs that aren't among those timed here. Atoms count as bonded within 1.22 times the sum of their covalent radii plus 0.1 Å, and hollows of different stacking aren't told apart.", "search": "The learned potential PET-MAD began 18 scans and 40 guesses with the bonds half made, and refined the lowest, which it also tried at 24 other places. Another learned potential climbed from 32 copies of the lowest tops. DFT tried 2 of the lowest paths, and a lower one may exist. Moves between sites and conformers are taken to be faster than the step. One calculator jumped between all these structures, which is the likely cause of any warning on its trajectory's energy.", "known_errors": ["Against 15 barriers of small molecules on Ru, Rh, Ir and NiAl, derived from measurements (three are those of functionals that match molecular beams, one of them RPBE), the mean absolute error was 0.41 eV (46% of the mean size) in rev-vdW-DF2, 0.50 (55%) in r²SCAN+rVV10, 0.35 (39%) in optB88-vdW and 0.16 (18%) in RPBE. On average rev-vdW-DF2 put the 7 from the gas 0.56 eV (77%) too low, the 5 splittings on the surface 0.29 eV (31%) too low and the 3 recombinations 0.28 eV (22%) too high. In rev-vdW-DF2, 29 differences between them of over 0.2 eV (0.87 on average) were 58% off, and 86% had the right sign. So rev-vdW-DF2 missed our pass mark (0.2 eV and 25%, with differences under 50% off and 85% right in sign). RPBE met it. Trends between faces are barely tested. No measured case had a halogen, a precursor or a large ligand, or was on Mo or a silicide.", "In all 26 whole reactions that were checked against tabulated enthalpies (of metal halides, carbonyls and RuO₄), all four methods put the way from the gaseous precursor to the film too far uphill, by a mean 1.6 to 1.9 eV a molecule (47% to 57% of the mean size). Their spread doesn't show this error, and how it's shared among the steps is unknown.", "A random 162 steps were searched again on PET-MAD alone, about three times as hard and from another seed. In rev-vdW-DF2 its top was over 0.1 eV lower (about 14% of a typical barrier) in 24, and that much higher in 11. Only 10 of the lower ones were converged saddles that lead to the products, and those were at most 0.5 eV lower.", "As a test of the program alone, VASP made r²SCAN+rVV10 single points on the same structures for 1099 steps of smaller fragments without spin. Its barriers differed from our DFT code's by a mean 0.004 eV (0.6% of their mean size), and by at most 0.03."], "outcome": "The top is a saddle that was converged on DFT's forces, with a negative curvature along its mode. DFT relaxations from its two sides gave the structures before and after it. Those could stop at 0.05 eV/Å, so either may be a shelf and no true minimum.", "top_above_the_reactants_eV": {"rev-vdW-DF2": 0.75, "r²SCAN+rVV10": 0.67, "optB88-vdW": 0.74, "RPBE": 0.74, "range": "0.08 eV, 11% of their mean size (0.08 eV without RPBE)"}, "reaction_energy_eV": {"rev-vdW-DF2": -1.65, "r²SCAN+rVV10": -1.95, "optB88-vdW": -1.81, "RPBE": -1.74, "range": "0.30 eV, 17% of their mean size (0.30 eV without RPBE)", "signs": "agree"}, "rates": {"about": "By transition-state theory, at kT/h over the highest in free energy of the top and the two sides, with no tunnelling, diffusion or count of equivalent paths. Where two fragments meet, a constant is per site, and is to be multiplied by both coverages. The adsorbate's atoms vibrate harmonically on a rigid slab, with imaginary modes and those under 50 cm⁻¹ raised to that, which understates the entropy of what is loosely bound.", "°C": [200, 300, 400], "forward": {"rev-vdW-DF2_zero_point_change_to_the_top_eV": -0.24, "rev-vdW-DF2_prefactor_over_the_top_at_300_°C_per_s": "5.3e+12", "log10_rate_constant_per_s": {"rev-vdW-DF2": [7.3, 8.3, 9.0], "r²SCAN+rVV10": [8.1, 9.0, 9.6], "optB88-vdW": [7.4, 8.4, 9.1], "RPBE": [7.4, 8.4, 9.1], "range": [0.8, 0.7, 0.6], "range_without_RPBE": [0.8, 0.7, 0.6]}}, "backward": {"rev-vdW-DF2_zero_point_change_to_the_top_eV": -0.09, "rev-vdW-DF2_prefactor_over_the_top_at_300_°C_per_s": "4.4e+12", "log10_rate_constant_per_s": {"rev-vdW-DF2": [-12.0, -7.6, -4.6], "r²SCAN+rVV10": [-14.4, -9.6, -6.3], "optB88-vdW": [-13.6, -9.0, -5.7], "RPBE": [-12.8, -8.3, -5.1], "range": [2.4, 2.0, 1.7], "range_without_RPBE": [2.4, 2.0, 1.7]}}}, "in_rev-vdW-DF2": {"apart": {"Hf(NH3)CpCl*": "Hf to 4 Hf and 1 N; C to 1 Hf; H to 1 Hf; Cl to 1 Hf", "Hf(NH2)CpCl*": "Hf to 4 Hf and 1 N; Cl to 1 Hf; N to 1 Hf", "H*": "H to 1 Hf"}, "along_the_path": {"before": {"eV_against_the_top_on_the_structures_mesh": -0.69, "parting_N13–H16_Å": 1.03, "bonded": "Hf to 4 Hf and 1 N; C to 1 Hf; H to 1 Hf; Cl to 1 Hf"}, "top": {"eV_against_the_top_on_the_structures_mesh": 0.0, "parting_N13–H16_Å": 1.36, "bonded": "Hf to 4 Hf and 1 N; C to 1 Hf (×2); Cl to 1 Hf"}, "after": {"eV_against_the_top_on_the_structures_mesh": -1.53, "parting_N13–H16_Å": 2.34, "bonded": "Hf to 4 Hf and 1 N; C to 1 Hf; Cl to 1 Hf; H to 1 Hf"}}, "at_the_top": {"bonds_to_the_slab_Å": {"Hf1–N(s)": [2.28], "Hf1–Hf(s)": [3.08, 3.23, 3.27, 3.42], "C4–Hf(s)": [2.79], "C6–Hf(s)": [2.58], "Cl12–Hf(s)": [2.58]}, "own_bonds_Å": {"Hf1–C2": 2.57, "Hf1–C4": 2.37, "C2–C4": 1.45, "Hf1–C6": 2.3, "C4–C6": 1.5, "Hf1–C8": 2.39, "C6–C8": 1.46, "Hf1–C10": 2.59, "C2–C10": 1.4, "C8–C10": 1.42, "Hf1–Cl12": 2.56, "Hf1–N13": 2.24, "Hf1–H16": 2.05}, "bader_charge_e": -0.63, "bader_charges_e": {"Hf1": 1.74, "C2": -0.12, "C4": -0.36, "C6": -0.41, "C8": -0.21, "C10": -0.09, "Cl12": -0.72, "N13": -1.12}, "work_function_eV": {"clean": 2.87, "with_it": 3.08}, "d_band_centre_of_the_bonded_atoms_when_clean_eV": 1.44, "largest_move_of_a_slab_atom_Å": 0.14, "wavenumbers_cm-1": "1306i 57 61 68 98 120 139 156 166 195 218 226 245 272 309 312 415 527 549 569 577 653 690 720 764 810 832 868 887 959 1022 1033 1044 1075 1155 1195 1309 1372 1376 1423 1514 2830 2918 3119 3126 3140 3353 3491", "structure_Å": "Hf1 0.00 0.00 2.26; C2 -1.24 -1.56 3.88; H3 -0.78 -2.47 4.28; C4 -1.84 -1.46 2.57; H5 -2.42 -2.29 2.14; C6 -2.29 -0.03 2.43; H7 -3.29 0.21 2.00; C8 -1.84 0.65 3.64; H9 -2.02 1.70 3.88; C10 -1.25 -0.31 4.51; H11 -0.76 -0.09 5.46; Cl12 2.00 -1.58 2.53; N13 1.38 1.19 3.56; H14 1.19 2.07 4.05; H15 2.33 0.87 3.77; H16 1.21 1.65 2.29; Hf(s) -2.21 0.82 -0.01; Hf(s) -1.20 -2.26 -0.03; Hf(s) 1.90 -1.25 -0.03; Hf(s) 0.87 1.89 -0.02; N(s) -0.16 -0.20 -0.01"}}, "run_times": ["a search for a fragment's poses with the learned potential PET-MAD (96 atoms): 1,238 s on 16 vCPUs (Intel Xeon).", "a search for a step's saddles with the learned potential PET-MAD (96 atoms): 1,656 s on 16 vCPUs (AMD EPYC).", "rev-vdW-DF2 search for a saddle and its ends in our DFT code, with the learned potential PET-MAD choosing the steps, 2 runs (96 atoms): 1,257 to 1,329 s each on 16 vCPUs (AMD EPYC, Intel Xeon).", "rev-vdW-DF2 relaxation of a slab in our DFT code (80 atoms): 41 s on 16 vCPUs (AMD EPYC).", "rev-vdW-DF2 single point on a slab in our DFT code, with a search for lower electronic states, 3 runs (80 to 96 atoms): 50 to 780 s each on 16 vCPUs (AMD EPYC, Intel Xeon).", "r²SCAN+rVV10 single point on a slab in our DFT code, with a search for lower electronic states, 2 runs (80 to 96 atoms): 185 to 316 s each on 16 vCPUs (AMD EPYC).", "optB88-vdW single point on a slab in our DFT code, with a search for lower electronic states, 2 runs (80 to 96 atoms): 68 to 301 s each on 16 vCPUs (AMD EPYC, Intel Xeon).", "RPBE single point on a slab in our DFT code, with a search for lower electronic states, 2 runs (80 to 96 atoms): 60 to 64 s each on 16 vCPUs (AMD EPYC).", "searches for saddles and their ends with a learned potential, and not DFT (96 atoms): 23 s on one shared H100.", "rev-vdW-DF2 force constants of an adsorbate by finite differences in our DFT code, 3 runs (96 atoms): 735 to 2,038 s each on 16 vCPUs (AMD EPYC, Intel Xeon)."]}